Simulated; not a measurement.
{"formula": "Sn5SbTe4", "space_group": "I4/m", "property": "relaxed structure and formation energy", "method": {"name": "r²SCAN+rVV10", "program": "dft"}, "notes": ["A learned potential took the relaxation's first steps, and DFT finished it. No distortion of lower symmetry was looked for, except any that an order of spins or orbitals brings, so the crystal may be unstable against one.", "The values with spin–orbit coupling rest on a further run, with no atom moved. All the others leave it out.", "The hull is built from a list of measured and predicted phases of these elements, in the same method. Most of those were relaxed by a learned potential and then loosely by DFT, which in a few left the potential's cell as it was.", "The states at the Fermi level are averaged over about 0.1 eV.", "A label such as Sn1 counts that element's sites, in the structure's order.", "The formation energy is relative to grey Sn, rhombohedral Sb and trigonal Te."], "values": {"formation_energy_eV_per_atom": -0.214, "energy_above_hull_meV_per_atom": 16, "cohesive_energy_eV_per_atom": 3.23, "band_gap_eV": 0.0, "states_at_fermi_level_per_eV_per_atom": 0.36, "unenhanced_sommerfeld_coefficient_mJ_per_K2_per_mol_of_atoms": 0.84, "density_g_per_cm3": 6.6, "volume_Å3_per_atom": 30.83, "magnetic_order": "none", "formation_energy_with_spin_orbit_eV_per_atom": -0.204, "band_gap_with_spin_orbit_eV": 0.0, "states_at_fermi_level_with_spin_orbit_per_eV_per_atom": 0.37, "dimensions_of_bonding": 3, "is_polar": false, "nearest_neighbours_Å": {"Sn–Sb": 3.05, "Sn–Te": 3.12}, "neighbours": {"Sn1": "2 Sb at 3.12 Å and 4 Te at 3.14 Å", "Sn2": "1 Sb at 3.05 Å and 5 Te (3 at 3.12, 1 at 3.17 and 1 at 3.24 Å)", "Sb": "6 Sn (4 at 3.05 and 2 at 3.12 Å) [octahedron]", "Te": "6 Sn at 3.12 to 3.24 Å"}, "lowest_mixture_of_other_formulas": [{"formula": "SnTe", "space_group": "Fm-3m", "share_of_atoms": 0.8, "formation_energy_eV_per_atom": -0.283, "structure_is_from": "the Materials Project"}, {"formula": "SnSb", "space_group": "C2/m", "share_of_atoms": 0.2, "formation_energy_eV_per_atom": -0.014, "structure_is_by_analogy": true}], "energy_above_that_mixture_meV_per_atom": 16}, "structure": {"cell": {"a": 9.938, "c": 6.244}, "sites": [["Sn", "2a", 0, 0, 0], ["Sn", "8h", 0.2094, 0.4007, 0], ["Sb", "2b", 0, 0, 0.5], ["Te", "8h", 0.1003, 0.7, 0]], "relaxed_in": "r²SCAN+rVV10", "before_relaxation": {"source": "a calculated one from the Alexandria database", "space_group": "I4/m", "cell": {"a": 10.066, "c": 6.3}, "sites": [["Sn", "2a", 0, 0, 0], ["Sn", "8h", 0.2091, 0.4002, 0], ["Sb", "2b", 0, 0, 0.5], ["Te", "8h", 0.1005, 0.7001, 0]]}}, "notes_on_the_results": {"notes": ["Through its 4 Te, Sn1 shares edges with 4 Sn, and corners with 12 Sn (Sn–Te–Sn 88 to 178°). Through its 5 Te, Sn2 shares edges with 8 Sn, and corners with 9 Sn (Sn–Te–Sn 87 to 179°). That count leaves out Sb.", "Another structure of this formula, one from Alexandria in space group I4/mmm, lies 1 meV per atom above the crystal, which counts as a tie, and has nearly the same volume.", "No moments survive from a start with parallel spins."], "on_the_method": {"known_error": "On compounds with a large volume per atom in our tests, it missed measured formation enthalpies by 0.06 eV per atom and volumes by 1.7% on average. Its competing phases and elements may have used any of our builds. Put on one zero, their energies agreed within 0.13 meV per atom in nine of ten, but about one magnetic run in fifty ended in another state."}}, "run_times": {"relaxation_and_ground_state": ["The learned potential PET-MAD, first guess at the structure, which DFT may not use (10 atoms): 12 s on 4 vCPUs (Intel Xeon).", "r²SCAN+rVV10 single point, 2 runs (10 atoms): 10 s (108 k-points, light settings) and 17 s (32 k-points, spin-polarised) on 4 vCPUs (AMD EPYC).", "r²SCAN+rVV10 single point, 2 runs (10 atoms): 7 s (320 k-points) and 8 s (108 k-points, spin-polarised, light settings) on 16 vCPUs (AMD EPYC).", "r²SCAN+rVV10 relaxation (10 atoms, 160 k-points, 5 steps): 12 s on 16 vCPUs (AMD EPYC).", "r²SCAN+rVV10 single point with band energies (10 atoms, 160 k-points, bands at 112 k-points): 10 s on 16 vCPUs (AMD EPYC).", "r²SCAN+rVV10 single point with density of states (10 atoms, 81 k-points, 648-point k-mesh for the density of states): 9 s on 16 vCPUs (AMD EPYC).", "r²SCAN+rVV10+SOC single point with density of states (10 atoms, 81 k-points, 648-point k-mesh for the density of states): 18 s on 16 vCPUs (AMD EPYC).", "Together these used 20 vCPU-minutes."]}}